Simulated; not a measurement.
{"formula": "FeAlSi2", "space_group": "Cmcm", "property": "phonon-limited electrical resistivity", "method": {"name": "An attempt at harmonic phonons and their coupling to the electrons by linear response in r²SCAN, without spin–orbit coupling, and then at the Boltzmann equation, whose result our own script scales to the converged plasma energy", "program": "dft", "known_error": "In our tests, several metals that have been made had an imaginary phonon in PBEsol, and of the 48 that didn't, three had one in r²SCAN."}, "notes": ["The DFT code relaxed the crystal again in r²SCAN, where its volume is the same. Linear response gave its harmonic phonons and their coupling to the electrons, on a mesh that stands for a supercell 16 Å wide. The electrons' smearing of 0.4 eV, with which the phonons were calculated, can hide a weak charge-density wave. For the sums over the Fermi surface, the phonons and their coupling were interpolated onto a much denser mesh.", "The remaining notes are on the crystal's structure and ground state.", "r²SCAN puts the magnetic metals Cr, Fe and Co too low in energy beside many of their compounds, so one that has been made can seem unstable, most of all where that element is among its competing phases."], "caution": "Some of these results are doubtful; see the notes after them.", "structure": {"cell": {"a": 3.487, "b": 8.326, "c": 7.06}, "sites": [["Fe", "4c", 0, 0.2199, 0.25], ["Al", "4c", 0, 0.937, 0.25], ["Si", "8f", 0, 0.3534, 0.5445]], "relaxed_in": "r²SCAN", "starting_structure": "a calculated one from the Alexandria database"}, "values": {"resistivity_300K_microohm_cm": null}, "ground_state": {"method": "r²SCAN", "program": "dft", "energy_above_hull_meV_per_atom": 66, "magnetic_order": "none"}, "notes_on_the_results": {"notes": ["No value is given. In r²SCAN it has an imaginary harmonic phonon, of 2.8i meV at q = (0.44, 0, 0) in the reciprocal axes of the cell that is given, but the energy's curvature along that mode is only −0.07 eV/Å². That is small enough to be an error of the meshes or the functional. In that phonon, Si has 55% of the atoms' mean square displacement, Fe 32% and Al 13%. That displacement is 42% along a, 36% along c and 23% along b. Of the mean square motion between Si and its nearest neighbours (Fe and Si), 4% is along the bonds and the rest across them. There were 3 runs, in which the phonons' mesh, the k-points and the Fermi surface's mesh stood for supercells of the following widths. At 14, 28 and 85 Å, some phonons came out imaginary between the calculated wavevectors, and λ was 0.75. At 16, 33 and 98 Å, some phonons came out imaginary between the calculated wavevectors, and λ was 0.83. At 20, 40 and 94 Å, a calculated phonon was imaginary, at 2.8i meV. No larger mesh was tried, by our limits on a calculation's memory and time. The last run that gave numbers is the one at 16, 33 and 98 Å.", "The run's numbers follow all the same. They may be far off.", "By the Boltzmann equation, phonons give a perfect crystal 58.6 μΩ cm at 300 K, as the inverse of its mean conductivity. It is 102 along a, 68.3 along b and 37.4 along c.", "Carriers, in r²SCAN: a plasma energy of 3.90 eV, 0.38 states per eV per atom at the Fermi level, and a root mean square speed of 0.44 × 10⁶ m/s. The plasma energy is a root mean square over directions. It is 3.83 along a, 3.17 along b and 4.58 along c.", "Scattering: λ = 0.83, and λ_tr = 0.89 with each collision counted by how much it turns the current. Half of λ_tr comes from phonons under 12.1 meV. The lifetime, by Drude's formula, is 5.49 fs.", "In μΩ cm, the resistivity is 1207 λ_tr over the square of the plasma energy in eV, times 0.95 for how fully 300 K excites the phonons, and times 0.87 for the rest: the current favours the states that scatter least, and the bands change within kT of the Fermi level. With only the temperature and the phonons' excitation changed, as in Ziman's formula, it rises by 0.368% per K at 300 K, and falls to 9.84 μΩ cm at 77 K, where that formula errs high. Half of the resistivity at 77 K comes from phonons under 9.3 meV.", "The mean free path, weighted by the current, is 3.31 nm. A square wire 8 nm wide along c, the best of three directions at right angles, would have 45.4 μΩ cm, if its walls scatter every electron diffusely. Wires in other directions may differ: in our two tests on cubic metals, they gave up to 7% more in NiAl, and about twice as much in ReO₃.", "By Drude's formula, the resistivity is scaled from the plasma energy on the Fermi surface's mesh to the converged one. The mean free path isn't scaled, and its change with the mesh isn't given. With an eighth of the points on the mesh for the Fermi surface, the resistivity comes out 1% lower, and changes by up to 2% along single directions, and the wire's differs by under 1%. The full mesh's density of states is within 3% of the converged one. These numbers are from the run at 16, 33 and 98 Å. At q = (0.5, 0.5, 0.5) in the reciprocal axes of the cell that is given, where a distortion would double the primitive cell, the phonons are merely interpolated, so an instability there could be missed. The usual correction of the interpolated phonons, from a finer mesh of k-points, couldn't be had, so they are interpolated plainly, which can put λ a fifth or more off."]}, "run_times": {"this_property": ["r²SCAN single point, 2 runs (8 atoms): 5 s (120 k-points) and 13 s (800 k-points) on 4 vCPUs.", "r²SCAN relaxation (8 atoms, 432 k-points, 2 steps): 5 s on 16 vCPUs (AMD EPYC).", "r²SCAN DFPT electron–phonon coupling with its ground state, Boltzmann resistivity and Eliashberg equations, 2 runs (8 atoms): 29 min (192 k-points, 24-point q-mesh, 5,184-point fine k- and q-mesh) and 37 min (320 k-points, 40-point q-mesh, 8,640-point fine k- and q-mesh) on 60 vCPUs (Intel Xeon).", "r²SCAN DFPT electron–phonon coupling with its ground state, Boltzmann resistivity and Eliashberg equations, stopped early after an imaginary phonon (8 atoms, 648 k-points, 81-point q-mesh): 6.1 min on 60 vCPUs (Intel Xeon).", "Together these used 73 vCPU-hours."]}}